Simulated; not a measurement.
{"material": "amorphous Al₀.₇P₀.₃O₁.₃₁N₀.₃₃ on GaN", "family": "amorphous insulators on GaN and silicon carbide", "design": {"channel": "GaN", "host": "Al", "guest": "P", "share": 0.3, "nitrogen": 0.2}, "what": "one periodic stack of amorphous Al₀.₇P₀.₃O₁.₃₁N₀.₃₃ and GaN(0001), with two interfaces", "formula": "Al35Ga120H18N138O72P15", "method": "Quenched from the melt with the learned potential PET-MAD, and partly relaxed in r²SCAN with the channel's inner planes held. The barriers use this stack's line-up, HSE06 edges for the channel, and dielectric-dependent PBE0 edges for the vibrating glass. The channel is two mirrored halves, whose backs are capped with hydrogen and face each other across a gap.", "check_against_measurements": {"summary": "Barriers for holes were compared with 18 photoemission values from three groups, mostly of simple oxides on GaN. A change of insulator within one group's values was 0.63 eV off, against 1.03 eV for predicting no change, but among the metal oxides alone it was hardly better than predicting no change. Barriers for electrons failed the same check (1.6 eV off, no better than no change), and oxynitrides, the interface's own dipole and the other properties are unchecked.", "properties": {"barrier for holes": {"bar": "missed, with an error in a change of 0.63 eV, where 0.5 was allowed and predicting no change gives 1.03", "least_change_taken_as_resolved": "0.65 eV"}}, "failed": {"barrier for electrons": "an error in a change of 1.63 eV, against a bar of 0.50 and 1.60 for predicting no change"}}, "known_limit": "Against 12 measured cases on GaN and SiC, ten of this method's conduction edges were within about 0.8 eV, as often high as low. MgO's was about 3 eV too low, and that of an oxide of Al and Ti 1.5 eV too high. So a change in the barrier for electrons between insulators was no better than predicting none.", "caveats": ["By our own rule, a cell is partly crystallised if its cations' strongest Bragg peak is over half a perfect crystal's. Glassy ones have 0.15 to 0.4 of it, and some lie between.", "The hybrid's gaps of these glasses can miss those of real films by about 2 eV either way. Silica's is 9.9 eV against a measured 8.9 (Afanas'ev and Stesmans, 2000), and MgO's barriers on GaN are 2.3 eV for holes and 0.1 for electrons, against a measured 1.2 and 2.8 (Supardan and colleagues, 2019)."], "against_photoemission": "This very pair wasn't compared. In the check's Al₂O₃ on GaN, the insulator's conduction edge over the channel's valence edge is 0.13 eV above the median of 3 series of measurements (whose values span 0.8 eV), and the barrier for holes is within 0.1 eV of the median of 2 series of measurements (whose values span 0.8 eV). Nitrogen moves the valence edge, and this design may miss by another amount.", "quench_ps": 13.8, "partly_crystallised": false, "strongest_bragg_peak_of_the_cations": 0.17, "barriers_ev": {"electrons": 2.079, "holes": 1.584}, "r2scan_gap_at_one_k_point_ev": 1.896, "largest_force_left_ev_angstrom": 0.034, "structure_from_learned_potential": {"lattice_angstrom": [[9.567, 5.524, 0.0], [-9.567, 5.524, 0.0], [0.0, 0.0, 47.064]], "sites_fractional": [["Ga", 0.006, 0.4954, 0.5953], ["Ga", 0.1614, 0.8345, 0.5965], ["Ga", 0.9852, 0.9886, 0.5953], ["Ga", 0.1679, 0.3311, 0.5961], ["Ga", 0.3358, 0.6647, 0.5953], ["Ga", 0.3267, 0.1642, 0.5957], ["Ga", 0.4972, 0.4949, 0.593], ["Ga", 0.6721, 0.8286, 0.5967], ["Ga", 0.4949, 0.9966, 0.5975], ["Ga", 0.6661, 0.3305, 0.5969], ["Ga", 0.838, 0.6655, 0.5962], ["Ga", 0.8396, 0.1703, 0.5966], ["N", 0.1703, 0.6705, 0.5839], ["N", 0.3299, 0.9991, 0.5827], ["N", 0.158, 0.1584, 0.583], ["N", 0.3329, 0.4978, 0.581], ["N", 0.5038, 0.8329, 0.5836], ["N", 0.4977, 0.328, 0.5829], ["N", 0.668, 0.6606, 0.5827], ["N", 0.8263, 0.0006, 0.5816], ["N", 0.6664, 0.164, 0.5843], ["N", 0.8346, 0.4957, 0.5826], ["N", 0.9985, 0.8298, 0.5809], ["N", 0.0042, 0.3318, 0.5804], ["Ga", 0.167, 0.6675, 0.5414], ["Ga", 0.3328, 0.9996, 0.5412], ["Ga", 0.165, 0.1656, 0.5412], ["Ga", 0.3323, 0.4995, 0.5402], ["Ga", 0.5012, 0.8339, 0.5416], ["Ga", 0.5001, 0.3321, 0.5408], ["Ga", 0.6678, 0.6667, 0.5409], ["Ga", 0.8323, 0.0006, 0.5407], ["Ga", 0.6672, 0.1662, 0.5419], ["Ga", 0.8336, 0.4995, 0.5413], ["Ga", 0.0, 0.8329, 0.5404], ["Ga", 0.0004, 0.3329, 0.5403], ["N", 0.0, 0.5, 0.5274], ["N", 0.1667, 0.8333, 0.5274], ["N", 0.0, 0.0, 0.5274], ["N", 0.1667, 0.3333, 0.5274], ["N", 0.3333, 0.6667, 0.5274], ["N", 0.3333, 0.1667, 0.5274], ["N", 0.5, 0.5, 0.5274], ["N", 0.6667, 0.8333, 0.5274], ["N", 0.5, 0.0, 0.5274], ["N", 0.6667, 0.3333, 0.5274], ["N", 0.8333, 0.6667, 0.5274], ["N", 0.8333, 0.1667, 0.5274], ["Ga", 0.0, 0.5, 0.4858], ["Ga", 0.1667, 0.8333, 0.4858], ["Ga", 0.0, 0.0, 0.4858], ["Ga", 0.1667, 0.3333, 0.4858], ["Ga", 0.3333, 0.6667, 0.4858], ["Ga", 0.3333, 0.1667, 0.4858], ["Ga", 0.5, 0.5, 0.4858], ["Ga", 0.6667, 0.8333, 0.4858], ["Ga", 0.5, 0.0, 0.4858], ["Ga", 0.6667, 0.3333, 0.4858], ["Ga", 0.8333, 0.6667, 0.4858], ["Ga", 0.8333, 0.1667, 0.4858], ["N", 0.1667, 0.6667, 0.4722], ["N", 0.3333, 1.0, 0.4722], ["N", 0.1667, 0.1667, 0.4722], ["N", 0.3333, 0.5, 0.4722], ["N", 0.5, 0.8333, 0.4722], ["N", 0.5, 0.3333, 0.4722], ["N", 0.6667, 0.6667, 0.4722], ["N", 0.8333, 1.0, 0.4722], ["N", 0.6667, 0.1667, 0.4722], ["N", 0.8333, 0.5, 0.4722], ["N", 0.0, 0.8333, 0.4722], ["N", 1.0, 0.3333, 0.4722], ["Ga", 0.1667, 0.6667, 0.4306], ["Ga", 0.3333, 1.0, 0.4306], ["Ga", 0.1667, 0.1667, 0.4306], ["Ga", 0.3333, 0.5, 0.4306], ["Ga", 0.5, 0.8333, 0.4306], ["Ga", 0.5, 0.3333, 0.4306], ["Ga", 0.6667, 0.6667, 0.4306], ["Ga", 0.8333, 1.0, 0.4306], ["Ga", 0.6667, 0.1667, 0.4306], ["Ga", 0.8333, 0.5, 0.4306], ["Ga", 0.0, 0.8333, 0.4306], ["Ga", 1.0, 0.3333, 0.4306], ["N", 0.0, 0.5, 0.417], ["N", 0.1667, 0.8333, 0.417], ["N", 0.0, 0.0, 0.417], ["N", 0.1667, 0.3333, 0.417], ["N", 0.3333, 0.6667, 0.417], ["N", 0.3333, 0.1667, 0.417], ["N", 0.5, 0.5, 0.417], ["N", 0.6667, 0.8333, 0.417], ["N", 0.5, 0.0, 0.417], ["N", 0.6667, 0.3333, 0.417], ["N", 0.8333, 0.6667, 0.417], ["N", 0.8333, 0.1667, 0.417], ["Ga", 0.0, 0.5, 0.3754], ["Ga", 0.1667, 0.8333, 0.3754], ["Ga", 0.0, 0.0, 0.3754], ["Ga", 0.1667, 0.3333, 0.3754], ["Ga", 0.3333, 0.6667, 0.3754], ["Ga", 0.3333, 0.1667, 0.3754], ["Ga", 0.5, 0.5, 0.3754], ["Ga", 0.6667, 0.8333, 0.3754], ["Ga", 0.5, 0.0, 0.3754], ["Ga", 0.6667, 0.3333, 0.3754], ["Ga", 0.8333, 0.6667, 0.3754], ["Ga", 0.8333, 0.1667, 0.3754], ["N", 0.1667, 0.6667, 0.3618], ["N", 0.3333, 1.0, 0.3618], ["N", 0.1667, 0.1667, 0.3618], ["N", 0.3333, 0.5, 0.3618], ["N", 0.5, 0.8333, 0.3618], ["N", 0.5, 0.3333, 0.3618], ["N", 0.6667, 0.6667, 0.3618], ["N", 0.8333, 1.0, 0.3618], ["N", 0.6667, 0.1667, 0.3618], ["N", 0.8333, 0.5, 0.3618], ["N", 0.0, 0.8333, 0.3618], ["N", 1.0, 0.3333, 0.3618], ["H", 0.3333, 1.0, 0.3401], ["H", 0.1667, 0.1667, 0.3401], ["H", 0.3333, 0.5, 0.3401], ["H", 0.5, 0.8333, 0.3401], ["H", 0.6667, 0.6667, 0.3401], ["H", 0.6667, 0.1667, 0.3401], ["H", 0.8333, 0.5, 0.3401], ["H", 0.0, 0.8333, 0.3401], ["H", 1.0, 0.3333, 0.3401], ["Ga", 0.995, 0.5007, 0.0001], ["Ga", 0.1665, 0.8346, 0.9998], ["Ga", 0.0086, 0.0075, 0.0003], ["Ga", 0.1718, 0.3385, 0.9986], ["Ga", 0.3258, 0.67, 0.9984], ["Ga", 0.3404, 0.1698, 0.0023], ["Ga", 0.5089, 0.5122, 0.0005], ["Ga", 0.6744, 0.8558, 0.9992], ["Ga", 0.5159, 0.0034, 0.9952], ["Ga", 0.6681, 0.3367, 0.0028], ["Ga", 0.8324, 0.6698, 0.0028], ["Ga", 0.8208, 0.1503, 0.9993], ["N", 0.1628, 0.666, 0.0142], ["N", 0.3396, 0.9998, 0.0117], ["N", 0.1733, 0.1744, 0.0132], ["N", 0.3346, 0.5066, 0.0119], ["N", 0.4933, 0.8304, 0.0123], ["N", 0.5009, 0.34, 0.0153], ["N", 0.6688, 0.6814, 0.0139], ["N", 0.8472, 0.0042, 0.016], ["N", 0.666, 0.1699, 0.0144], ["N", 0.8358, 0.5044, 0.0157], ["N", 0.0033, 0.8386, 0.014], ["N", 0.9963, 0.3286, 0.0098], ["Ga", 0.1665, 0.6668, 0.0552], ["Ga", 0.3352, 0.9993, 0.0541], ["Ga", 0.1669, 0.1675, 0.0551], ["Ga", 0.3339, 0.5015, 0.0544], ["Ga", 0.4987, 0.8331, 0.0541], ["Ga", 0.5003, 0.3344, 0.0559], ["Ga", 0.6667, 0.6692, 0.0552], ["Ga", 0.8349, 0.9999, 0.056], ["Ga", 0.6657, 0.166, 0.0552], ["Ga", 0.8341, 0.5004, 0.0562], ["Ga", 0.0008, 0.8344, 0.0553], ["Ga", 0.9988, 0.3318, 0.0539], ["N", 0.0, 0.5, 0.0688], ["N", 0.1667, 0.8333, 0.0688], ["N", 0.0, 0.0, 0.0688], ["N", 0.1667, 0.3333, 0.0688], ["N", 0.3333, 0.6667, 0.0688], ["N", 0.3333, 0.1667, 0.0688], ["N", 0.5, 0.5, 0.0688], ["N", 0.6667, 0.8333, 0.0688], ["N", 0.5, 0.0, 0.0688], ["N", 0.6667, 0.3333, 0.0688], ["N", 0.8333, 0.6667, 0.0688], ["N", 0.8333, 0.1667, 0.0688], ["Ga", 0.0, 0.5, 0.1104], ["Ga", 0.1667, 0.8333, 0.1104], ["Ga", 0.0, 0.0, 0.1104], ["Ga", 0.1667, 0.3333, 0.1104], ["Ga", 0.3333, 0.6667, 0.1104], ["Ga", 0.3333, 0.1667, 0.1104], ["Ga", 0.5, 0.5, 0.1104], ["Ga", 0.6667, 0.8333, 0.1104], ["Ga", 0.5, 0.0, 0.1104], ["Ga", 0.6667, 0.3333, 0.1104], ["Ga", 0.8333, 0.6667, 0.1104], ["Ga", 0.8333, 0.1667, 0.1104], ["N", 0.1667, 0.6667, 0.124], ["N", 0.3333, 1.0, 0.124], ["N", 0.1667, 0.1667, 0.124], ["N", 0.3333, 0.5, 0.124], ["N", 0.5, 0.8333, 0.124], ["N", 0.5, 0.3333, 0.124], ["N", 0.6667, 0.6667, 0.124], ["N", 0.8333, 1.0, 0.124], ["N", 0.6667, 0.1667, 0.124], ["N", 0.8333, 0.5, 0.124], ["N", 0.0, 0.8333, 0.124], ["N", 1.0, 0.3333, 0.124], ["Ga", 0.1667, 0.6667, 0.1656], ["Ga", 0.3333, 1.0, 0.1656], ["Ga", 0.1667, 0.1667, 0.1656], ["Ga", 0.3333, 0.5, 0.1656], ["Ga", 0.5, 0.8333, 0.1656], ["Ga", 0.5, 0.3333, 0.1656], ["Ga", 0.6667, 0.6667, 0.1656], ["Ga", 0.8333, 1.0, 0.1656], ["Ga", 0.6667, 0.1667, 0.1656], ["Ga", 0.8333, 0.5, 0.1656], ["Ga", 0.0, 0.8333, 0.1656], ["Ga", 1.0, 0.3333, 0.1656], ["N", 0.0, 0.5, 0.1792], ["N", 0.1667, 0.8333, 0.1792], ["N", 0.0, 0.0, 0.1792], ["N", 0.1667, 0.3333, 0.1792], ["N", 0.3333, 0.6667, 0.1792], ["N", 0.3333, 0.1667, 0.1792], ["N", 0.5, 0.5, 0.1792], ["N", 0.6667, 0.8333, 0.1792], ["N", 0.5, 0.0, 0.1792], ["N", 0.6667, 0.3333, 0.1792], ["N", 0.8333, 0.6667, 0.1792], ["N", 0.8333, 0.1667, 0.1792], ["Ga", 0.0, 0.5, 0.2207], ["Ga", 0.1667, 0.8333, 0.2207], ["Ga", 0.0, 0.0, 0.2207], ["Ga", 0.1667, 0.3333, 0.2207], ["Ga", 0.3333, 0.6667, 0.2207], ["Ga", 0.3333, 0.1667, 0.2207], ["Ga", 0.5, 0.5, 0.2207], ["Ga", 0.6667, 0.8333, 0.2207], ["Ga", 0.5, 0.0, 0.2207], ["Ga", 0.6667, 0.3333, 0.2207], ["Ga", 0.8333, 0.6667, 0.2207], ["Ga", 0.8333, 0.1667, 0.2207], ["N", 0.1667, 0.6667, 0.2343], ["N", 0.3333, 1.0, 0.2343], ["N", 0.1667, 0.1667, 0.2343], ["N", 0.3333, 0.5, 0.2343], ["N", 0.5, 0.8333, 0.2343], ["N", 0.5, 0.3333, 0.2343], ["N", 0.6667, 0.6667, 0.2343], ["N", 0.8333, 1.0, 0.2343], ["N", 0.6667, 0.1667, 0.2343], ["N", 0.8333, 0.5, 0.2343], ["N", 0.0, 0.8333, 0.2343], ["N", 1.0, 0.3333, 0.2343], ["H", 0.3333, 1.0, 0.256], ["H", 0.1667, 0.1667, 0.256], ["H", 0.3333, 0.5, 0.256], ["H", 0.5, 0.8333, 0.256], ["H", 0.6667, 0.6667, 0.256], ["H", 0.6667, 0.1667, 0.256], ["H", 0.8333, 0.5, 0.256], ["H", 0.0, 0.8333, 0.256], ["H", 1.0, 0.3333, 0.256], ["Al", 0.8618, 0.4893, 0.6466], ["N", 0.1788, 0.3449, 0.6364], ["O", 0.6921, 0.4755, 0.9207], ["O", 0.9919, 0.0112, 0.7284], ["O", 0.7475, 0.8734, 0.8689], ["O", 0.9996, 0.3493, 0.8743], ["O", 0.7559, 0.2094, 0.923], ["O", 0.2301, 0.3598, 0.9585], ["Al", 0.117, 0.3322, 0.7072], ["O", 0.9742, 0.4147, 0.7805], ["Al", 0.0511, 0.0458, 0.921], ["P", 0.0791, 0.0902, 0.7982], ["N", 0.303, 0.1605, 0.8599], ["P", 0.138, 0.672, 0.9487], ["O", 0.7105, 0.8358, 0.6935], ["Al", 0.6652, 0.3037, 0.9284], ["O", 0.0287, 0.8028, 0.8736], ["O", 0.7052, 0.6762, 0.7849], ["N", 0.5053, 0.4584, 0.7423], ["N", 0.2254, 0.4109, 0.8465], ["O", 0.3664, 0.653, 0.6344], ["O", 0.0506, 0.0476, 0.8794], ["P", 0.2836, 0.0148, 0.7179], ["P", 0.479, 0.0565, 0.7865], ["O", 0.8572, 0.5088, 0.8769], ["Al", 0.8902, 0.7747, 0.7747], ["O", 0.0265, 0.9971, 0.9602], ["P", 0.4782, 0.6259, 0.6466], ["O", 0.8084, 0.0047, 0.7601], ["N", 0.6832, 0.3671, 0.9643], ["Al", 0.8758, 0.8313, 0.8817], ["O", 0.8215, 0.753, 0.7384], ["Al", 0.7799, 0.9084, 0.6577], ["N", 0.6961, 0.005, 0.9726], ["O", 0.2821, 0.4728, 0.7894], ["O", 0.3169, 0.1724, 0.6361], ["O", 0.9745, 0.9388, 0.7918], ["O", 0.0241, 0.3404, 0.6784], ["O", 0.2833, 0.9126, 0.8504], ["O", 0.9346, 0.7316, 0.6907], ["Al", 0.6265, 0.9276, 0.7536], ["O", 0.04, 0.1349, 0.826], ["O", 0.4923, 0.1991, 0.9129], ["O", 0.4736, 0.6063, 0.6783], ["O", 0.1404, 0.8785, 0.6354], ["O", 0.6873, 0.3553, 0.6362], ["O", 0.9699, 0.2224, 0.7293], ["O", 0.755, 0.5646, 0.8356], ["N", 0.8168, 0.6576, 0.9626], ["N", 0.5341, 0.7312, 0.7429], ["Al", 0.8874, 0.2193, 0.8988], ["Al", 0.6412, 0.5298, 0.8075], ["O", 0.6054, 0.2645, 0.7185], ["N", 0.4493, 0.9928, 0.6364], ["O", 0.2216, 0.4903, 0.899], ["Al", 0.3835, 0.3472, 0.9494], ["O", 0.6341, 0.9252, 0.9104], ["O", 0.9125, 0.2019, 0.6337], ["Al", 0.883, 0.8563, 0.7064], ["O", 0.3118, 0.1604, 0.7275], ["P", 0.5663, 0.1061, 0.7132], ["Al", 0.1904, 0.3559, 0.9224], ["Al", 0.3209, 0.3191, 0.6558], ["O", 0.4954, 0.1108, 0.8174], ["O", 0.8812, 0.6503, 0.6345], ["P", 0.1512, 0.4678, 0.8695], ["Al", 0.6288, 0.3143, 0.6739], ["Al", 0.4315, 0.2765, 0.8871], ["O", 0.1118, 0.6641, 0.9159], ["O", 0.4995, 0.8725, 0.6789], ["O", 0.947, 0.9461, 0.6729], ["O", 0.2586, 0.3219, 0.6926], ["Al", 0.6232, 0.3603, 0.7525], ["Al", 0.3279, 0.0703, 0.8287], ["P", 0.6869, 0.5104, 0.9529], ["Al", 0.0305, 0.6465, 0.8826], ["O", 0.4785, 0.3329, 0.6784], ["O", 0.3176, 0.6796, 0.7051], ["Al", 0.9008, 0.575, 0.7092], ["O", 0.2801, 0.6852, 0.9579], ["O", 0.6605, 0.0585, 0.7272], ["Al", 0.1822, 0.9765, 0.8771], ["Al", 0.9663, 0.8151, 0.9498], ["N", 0.4143, 0.9949, 0.7223], ["Al", 0.5136, 0.7529, 0.7019], ["O", 0.3188, 0.9446, 0.7863], ["O", 0.6238, 0.7452, 0.6368], ["O", 0.4642, 0.4858, 0.6342], ["N", 0.5376, 0.5027, 0.9604], ["N", 0.0687, 0.186, 0.7727], ["P", 0.3466, 0.5272, 0.8219], ["Al", 0.9721, 0.8167, 0.654], ["P", 0.036, 0.3425, 0.6458], ["O", 0.3322, 0.3245, 0.9121], ["Al", 0.1004, 0.3768, 0.7717], ["O", 0.0236, 0.2019, 0.918], ["O", 0.5341, 0.9053, 0.8625], ["O", 0.5587, 0.9781, 0.7822], ["O", 0.2112, 0.0177, 0.9146], ["Al", 0.2999, 0.0126, 0.6503], ["O", 0.1467, 0.6034, 0.8623], ["N", 0.0077, 0.4679, 0.635], ["N", 0.204, 0.4675, 0.7372], ["O", 0.0624, 0.5797, 0.7155], ["O", 0.7426, 0.6544, 0.8822], ["N", 0.9993, 0.7002, 0.7802], ["P", 0.7334, 0.5292, 0.8672], ["Al", 0.637, 0.0289, 0.939], ["P", 0.56, 0.9965, 0.659], ["O", 0.8726, 0.8826, 0.6259], ["O", 0.2255, 0.1088, 0.8033], ["O", 0.2417, 0.7032, 0.7544], ["O", 0.4767, 0.018, 0.9516], ["N", 0.602, 0.1336, 0.679], ["O", 0.5238, 0.181, 0.7673], ["Al", 0.372, 0.8129, 0.8456], ["O", 0.9186, 0.867, 0.9176], ["Al", 0.1727, 0.8089, 0.7662], ["O", 0.7736, 0.1042, 0.8735], ["P", 0.2055, 0.6152, 0.7272], ["P", 0.953, 0.0978, 0.7471], ["Al", 0.1569, 0.1976, 0.8544], ["P", 0.6704, 0.9481, 0.8784], ["Al", 0.3606, 0.0693, 0.9371], ["O", 0.4706, 0.4968, 0.8203], ["O", 0.0213, 0.5277, 0.9603], ["O", 0.8034, 0.4542, 0.6821], ["Al", 0.4033, 0.3287, 0.7122], ["Al", 0.3851, 0.5392, 0.754], ["O", 0.5897, 0.3962, 0.8704], ["N", 0.3725, 0.6751, 0.8267], ["O", 0.805, 0.4882, 0.7404], ["O", 0.6869, 0.9978, 0.6442], ["Al", 0.8911, 0.5118, 0.7755], ["O", 0.1635, 0.9011, 0.7355], ["O", 0.6979, 0.4314, 0.7872], ["N", 0.1293, 0.8069, 0.9594], ["O", 0.2451, 0.9994, 0.6857], ["Al", 0.6468, 0.651, 0.7481], ["O", 0.3458, 0.1817, 0.962]]}, "structure_after_r2scan": {"lattice_angstrom": [[9.567, 5.524, 0.0], [-9.567, 5.524, 0.0], [0.0, 0.0, 47.064]], "sites_fractional": [["Ga", 0.0047, 0.4955, 0.5956], ["Ga", 0.1606, 0.835, 0.5966], ["Ga", 0.9847, 0.9884, 0.5954], ["Ga", 0.1669, 0.3314, 0.5964], ["Ga", 0.335, 0.6648, 0.5954], ["Ga", 0.3261, 0.1645, 0.596], ["Ga", 0.4967, 0.4953, 0.5932], ["Ga", 0.6712, 0.8292, 0.5967], ["Ga", 0.4938, 0.9965, 0.5977], ["Ga", 0.6651, 0.3305, 0.5971], ["Ga", 0.837, 0.6656, 0.5964], ["Ga", 0.8388, 0.1702, 0.5965], ["N", 0.1696, 0.6706, 0.584], ["N", 0.3292, 0.9995, 0.5827], ["N", 0.1574, 0.1587, 0.5832], ["N", 0.3323, 0.4979, 0.5811], ["N", 0.503, 0.833, 0.5836], ["N", 0.4971, 0.3285, 0.583], ["N", 0.6674, 0.6612, 0.5828], ["N", 0.826, 0.0007, 0.5816], ["N", 0.6657, 0.1641, 0.5844], ["N", 0.8338, 0.496, 0.5827], ["N", 0.9975, 0.8297, 0.5809], ["N", 0.0036, 0.3324, 0.5805], ["Ga", 0.1669, 0.6676, 0.5415], ["Ga", 0.3326, 0.9997, 0.5413], ["Ga", 0.1648, 0.1656, 0.5414], ["Ga", 0.3322, 0.4994, 0.5403], ["Ga", 0.5011, 0.8341, 0.5417], ["Ga", 0.5, 0.3322, 0.5409], ["Ga", 0.6678, 0.6667, 0.5409], ["Ga", 0.8323, 0.0007, 0.5407], ["Ga", 0.667, 0.1662, 0.5421], ["Ga", 0.8335, 0.4995, 0.5414], ["Ga", 0.9999, 0.8329, 0.5404], ["Ga", 0.0005, 0.3331, 0.5404], ["N", 0.0, 0.5, 0.5274], ["N", 0.1667, 0.8333, 0.5274], ["N", 0.0, 0.0, 0.5274], ["N", 0.1667, 0.3333, 0.5274], ["N", 0.3333, 0.6667, 0.5274], ["N", 0.3333, 0.1667, 0.5274], ["N", 0.5, 0.5, 0.5274], ["N", 0.6667, 0.8333, 0.5274], ["N", 0.5, 0.0, 0.5274], ["N", 0.6667, 0.3333, 0.5274], ["N", 0.8333, 0.6667, 0.5274], ["N", 0.8333, 0.1667, 0.5274], ["Ga", 0.0, 0.5, 0.4858], ["Ga", 0.1667, 0.8333, 0.4858], ["Ga", 0.0, 0.0, 0.4858], ["Ga", 0.1667, 0.3333, 0.4858], ["Ga", 0.3333, 0.6667, 0.4858], ["Ga", 0.3333, 0.1667, 0.4858], ["Ga", 0.5, 0.5, 0.4858], ["Ga", 0.6667, 0.8333, 0.4858], ["Ga", 0.5, 0.0, 0.4858], ["Ga", 0.6667, 0.3333, 0.4858], ["Ga", 0.8333, 0.6667, 0.4858], ["Ga", 0.8333, 0.1667, 0.4858], ["N", 0.1667, 0.6667, 0.4722], ["N", 0.3333, 1.0, 0.4722], ["N", 0.1667, 0.1667, 0.4722], ["N", 0.3333, 0.5, 0.4722], ["N", 0.5, 0.8333, 0.4722], ["N", 0.5, 0.3333, 0.4722], ["N", 0.6667, 0.6667, 0.4722], ["N", 0.8333, 1.0, 0.4722], ["N", 0.6667, 0.1667, 0.4722], ["N", 0.8333, 0.5, 0.4722], ["N", 0.0, 0.8333, 0.4722], ["N", 1.0, 0.3333, 0.4722], ["Ga", 0.1667, 0.6667, 0.4306], ["Ga", 0.3333, 1.0, 0.4306], ["Ga", 0.1667, 0.1667, 0.4306], ["Ga", 0.3333, 0.5, 0.4306], ["Ga", 0.5, 0.8333, 0.4306], ["Ga", 0.5, 0.3333, 0.4306], ["Ga", 0.6667, 0.6667, 0.4306], ["Ga", 0.8333, 1.0, 0.4306], ["Ga", 0.6667, 0.1667, 0.4306], ["Ga", 0.8333, 0.5, 0.4306], ["Ga", 0.0, 0.8333, 0.4306], ["Ga", 1.0, 0.3333, 0.4306], ["N", 0.0, 0.5, 0.417], ["N", 0.1667, 0.8333, 0.417], ["N", 0.0, 0.0, 0.417], ["N", 0.1667, 0.3333, 0.417], ["N", 0.3333, 0.6667, 0.417], ["N", 0.3333, 0.1667, 0.417], ["N", 0.5, 0.5, 0.417], ["N", 0.6667, 0.8333, 0.417], ["N", 0.5, 0.0, 0.417], ["N", 0.6667, 0.3333, 0.417], ["N", 0.8333, 0.6667, 0.417], ["N", 0.8333, 0.1667, 0.417], ["Ga", 0.0, 0.5, 0.3754], ["Ga", 0.1667, 0.8333, 0.3754], ["Ga", 0.0, 0.0, 0.3754], ["Ga", 0.1667, 0.3333, 0.3754], ["Ga", 0.3333, 0.6667, 0.3754], ["Ga", 0.3333, 0.1667, 0.3754], ["Ga", 0.5, 0.5, 0.3754], ["Ga", 0.6667, 0.8333, 0.3754], ["Ga", 0.5, 0.0, 0.3754], ["Ga", 0.6667, 0.3333, 0.3754], ["Ga", 0.8333, 0.6667, 0.3754], ["Ga", 0.8333, 0.1667, 0.3754], ["N", 0.1667, 0.6667, 0.3618], ["N", 0.3333, 1.0, 0.3618], ["N", 0.1667, 0.1667, 0.3618], ["N", 0.3333, 0.5, 0.3618], ["N", 0.5, 0.8333, 0.3618], ["N", 0.5, 0.3333, 0.3618], ["N", 0.6667, 0.6667, 0.3618], ["N", 0.8333, 1.0, 0.3618], ["N", 0.6667, 0.1667, 0.3618], ["N", 0.8333, 0.5, 0.3618], ["N", 0.0, 0.8333, 0.3618], ["N", 1.0, 0.3333, 0.3618], ["H", 0.3333, 1.0, 0.3401], ["H", 0.1667, 0.1667, 0.3401], ["H", 0.3333, 0.5, 0.3401], ["H", 0.5, 0.8333, 0.3401], ["H", 0.6667, 0.6667, 0.3401], ["H", 0.6667, 0.1667, 0.3401], ["H", 0.8333, 0.5, 0.3401], ["H", 0.0, 0.8333, 0.3401], ["H", 1.0, 0.3333, 0.3401], ["Ga", 0.9958, 0.4997, 0.0002], ["Ga", 0.1664, 0.8329, 0.9998], ["Ga", 0.0089, 0.0063, 0.0002], ["Ga", 0.1726, 0.3374, 0.9985], ["Ga", 0.326, 0.6692, 0.9984], ["Ga", 0.3409, 0.1687, 0.0023], ["Ga", 0.5094, 0.5114, 0.0004], ["Ga", 0.6753, 0.8553, 0.999], ["Ga", 0.5157, 0.0024, 0.9953], ["Ga", 0.6686, 0.3355, 0.0027], ["Ga", 0.8326, 0.6684, 0.0027], ["Ga", 0.8214, 0.1491, 0.9991], ["N", 0.1634, 0.6651, 0.0143], ["N", 0.3397, 0.9989, 0.0117], ["N", 0.1738, 0.1733, 0.0131], ["N", 0.3353, 0.5061, 0.0118], ["N", 0.494, 0.8299, 0.0123], ["N", 0.5014, 0.3392, 0.0153], ["N", 0.6693, 0.6808, 0.0138], ["N", 0.8476, 0.0034, 0.0161], ["N", 0.6664, 0.1685, 0.0144], ["N", 0.8364, 0.5034, 0.0157], ["N", 0.0033, 0.8373, 0.014], ["N", 0.9973, 0.328, 0.0098], ["Ga", 0.1665, 0.6667, 0.0552], ["Ga", 0.3352, 0.9992, 0.0541], ["Ga", 0.1669, 0.1674, 0.055], ["Ga", 0.3339, 0.5015, 0.0543], ["Ga", 0.4987, 0.833, 0.0542], ["Ga", 0.5003, 0.3343, 0.0558], ["Ga", 0.6667, 0.6693, 0.0551], ["Ga", 0.8351, 0.9999, 0.0561], ["Ga", 0.6657, 0.1659, 0.0552], ["Ga", 0.8341, 0.5004, 0.0561], ["Ga", 0.0006, 0.8343, 0.0553], ["Ga", 0.9989, 0.3316, 0.0538], ["N", 0.0, 0.5, 0.0688], ["N", 0.1667, 0.8333, 0.0688], ["N", 0.0, 0.0, 0.0688], ["N", 0.1667, 0.3333, 0.0688], ["N", 0.3333, 0.6667, 0.0688], ["N", 0.3333, 0.1667, 0.0688], ["N", 0.5, 0.5, 0.0688], ["N", 0.6667, 0.8333, 0.0688], ["N", 0.5, 0.0, 0.0688], ["N", 0.6667, 0.3333, 0.0688], ["N", 0.8333, 0.6667, 0.0688], ["N", 0.8333, 0.1667, 0.0688], ["Ga", 0.0, 0.5, 0.1104], ["Ga", 0.1667, 0.8333, 0.1104], ["Ga", 0.0, 0.0, 0.1104], ["Ga", 0.1667, 0.3333, 0.1104], ["Ga", 0.3333, 0.6667, 0.1104], ["Ga", 0.3333, 0.1667, 0.1104], ["Ga", 0.5, 0.5, 0.1104], ["Ga", 0.6667, 0.8333, 0.1104], ["Ga", 0.5, 0.0, 0.1104], ["Ga", 0.6667, 0.3333, 0.1104], ["Ga", 0.8333, 0.6667, 0.1104], ["Ga", 0.8333, 0.1667, 0.1104], ["N", 0.1667, 0.6667, 0.124], ["N", 0.3333, 1.0, 0.124], ["N", 0.1667, 0.1667, 0.124], ["N", 0.3333, 0.5, 0.124], ["N", 0.5, 0.8333, 0.124], ["N", 0.5, 0.3333, 0.124], ["N", 0.6667, 0.6667, 0.124], ["N", 0.8333, 1.0, 0.124], ["N", 0.6667, 0.1667, 0.124], ["N", 0.8333, 0.5, 0.124], ["N", 0.0, 0.8333, 0.124], ["N", 1.0, 0.3333, 0.124], ["Ga", 0.1667, 0.6667, 0.1656], ["Ga", 0.3333, 1.0, 0.1656], ["Ga", 0.1667, 0.1667, 0.1656], ["Ga", 0.3333, 0.5, 0.1656], ["Ga", 0.5, 0.8333, 0.1656], ["Ga", 0.5, 0.3333, 0.1656], ["Ga", 0.6667, 0.6667, 0.1656], ["Ga", 0.8333, 1.0, 0.1656], ["Ga", 0.6667, 0.1667, 0.1656], ["Ga", 0.8333, 0.5, 0.1656], ["Ga", 0.0, 0.8333, 0.1656], ["Ga", 1.0, 0.3333, 0.1656], ["N", 0.0, 0.5, 0.1792], ["N", 0.1667, 0.8333, 0.1792], ["N", 0.0, 0.0, 0.1792], ["N", 0.1667, 0.3333, 0.1792], ["N", 0.3333, 0.6667, 0.1792], ["N", 0.3333, 0.1667, 0.1792], ["N", 0.5, 0.5, 0.1792], ["N", 0.6667, 0.8333, 0.1792], ["N", 0.5, 0.0, 0.1792], ["N", 0.6667, 0.3333, 0.1792], ["N", 0.8333, 0.6667, 0.1792], ["N", 0.8333, 0.1667, 0.1792], ["Ga", 0.0, 0.5, 0.2207], ["Ga", 0.1667, 0.8333, 0.2207], ["Ga", 0.0, 0.0, 0.2207], ["Ga", 0.1667, 0.3333, 0.2207], ["Ga", 0.3333, 0.6667, 0.2207], ["Ga", 0.3333, 0.1667, 0.2207], ["Ga", 0.5, 0.5, 0.2207], ["Ga", 0.6667, 0.8333, 0.2207], ["Ga", 0.5, 0.0, 0.2207], ["Ga", 0.6667, 0.3333, 0.2207], ["Ga", 0.8333, 0.6667, 0.2207], ["Ga", 0.8333, 0.1667, 0.2207], ["N", 0.1667, 0.6667, 0.2343], ["N", 0.3333, 1.0, 0.2343], ["N", 0.1667, 0.1667, 0.2343], ["N", 0.3333, 0.5, 0.2343], ["N", 0.5, 0.8333, 0.2343], ["N", 0.5, 0.3333, 0.2343], ["N", 0.6667, 0.6667, 0.2343], ["N", 0.8333, 1.0, 0.2343], ["N", 0.6667, 0.1667, 0.2343], ["N", 0.8333, 0.5, 0.2343], ["N", 0.0, 0.8333, 0.2343], ["N", 1.0, 0.3333, 0.2343], ["H", 0.3333, 1.0, 0.256], ["H", 0.1667, 0.1667, 0.256], ["H", 0.3333, 0.5, 0.256], ["H", 0.5, 0.8333, 0.256], ["H", 0.6667, 0.6667, 0.256], ["H", 0.6667, 0.1667, 0.256], ["H", 0.8333, 0.5, 0.256], ["H", 0.0, 0.8333, 0.256], ["H", 1.0, 0.3333, 0.256], ["Al", 0.8587, 0.489, 0.6469], ["N", 0.1767, 0.3449, 0.6367], ["O", 0.6903, 0.4725, 0.9207], ["O", 0.9887, 0.01, 0.7285], ["O", 0.7474, 0.8712, 0.869], ["O", 0.9993, 0.3471, 0.8747], ["O", 0.756, 0.2065, 0.9231], ["O", 0.2311, 0.3563, 0.9586], ["Al", 0.1131, 0.3312, 0.7072], ["O", 0.9702, 0.4146, 0.7801], ["Al", 0.0509, 0.0429, 0.921], ["P", 0.0751, 0.0895, 0.7984], ["N", 0.3017, 0.1577, 0.8598], ["P", 0.137, 0.6684, 0.9487], ["O", 0.7067, 0.8334, 0.6935], ["Al", 0.6655, 0.3009, 0.928], ["O", 0.0287, 0.8007, 0.8739], ["O", 0.7021, 0.6775, 0.7849], ["N", 0.5015, 0.4586, 0.7425], ["N", 0.225, 0.4096, 0.8468], ["O", 0.3654, 0.6533, 0.6344], ["O", 0.0498, 0.0445, 0.8795], ["P", 0.2803, 0.0148, 0.718], ["P", 0.4764, 0.0562, 0.7866], ["O", 0.8568, 0.5075, 0.8763], ["Al", 0.8869, 0.7754, 0.7746], ["O", 0.0267, 0.9945, 0.9604], ["P", 0.4764, 0.6255, 0.6466], ["O", 0.8049, 0.0039, 0.76], ["N", 0.6839, 0.3647, 0.9641], ["Al", 0.8767, 0.8304, 0.8818], ["O", 0.8177, 0.7527, 0.7384], ["Al", 0.7764, 0.9066, 0.6577], ["N", 0.699, 0.0035, 0.9724], ["O", 0.2779, 0.4708, 0.7894], ["O", 0.3149, 0.1727, 0.6362], ["O", 0.9695, 0.9382, 0.792], ["O", 0.0199, 0.3382, 0.6785], ["O", 0.2829, 0.9107, 0.8506], ["O", 0.9314, 0.7313, 0.6907], ["Al", 0.6233, 0.9274, 0.7535], ["O", 0.0377, 0.1349, 0.8263], ["O", 0.4929, 0.1962, 0.9125], ["O", 0.4701, 0.6054, 0.6783], ["O", 0.1381, 0.8786, 0.6353], ["O", 0.6849, 0.3548, 0.6364], ["O", 0.966, 0.2211, 0.7292], ["O", 0.7527, 0.5666, 0.8356], ["N", 0.8169, 0.6548, 0.9625], ["N", 0.5295, 0.7304, 0.7429], ["Al", 0.8872, 0.2163, 0.8988], ["Al", 0.6384, 0.5311, 0.8075], ["O", 0.6003, 0.2644, 0.7187], ["N", 0.4464, 0.9917, 0.6366], ["O", 0.2214, 0.487, 0.8994], ["Al", 0.3847, 0.3447, 0.9491], ["O", 0.6337, 0.9228, 0.9103], ["O", 0.9107, 0.2012, 0.6336], ["Al", 0.8798, 0.8556, 0.7064], ["O", 0.3075, 0.1599, 0.7276], ["P", 0.5631, 0.1068, 0.7135], ["Al", 0.1912, 0.3527, 0.9225], ["Al", 0.3186, 0.3195, 0.6561], ["O", 0.4931, 0.1088, 0.8177], ["O", 0.8785, 0.65, 0.6347], ["P", 0.1512, 0.4653, 0.8698], ["Al", 0.6258, 0.3144, 0.6742], ["Al", 0.4315, 0.2739, 0.8867], ["O", 0.1094, 0.6595, 0.9161], ["O", 0.4967, 0.8725, 0.6794], ["O", 0.9437, 0.9463, 0.6732], ["O", 0.2546, 0.3203, 0.6928], ["Al", 0.6192, 0.3605, 0.7527], ["Al", 0.3243, 0.0669, 0.8284], ["P", 0.687, 0.5078, 0.9528], ["Al", 0.0305, 0.6443, 0.8824], ["O", 0.476, 0.3343, 0.6785], ["O", 0.3134, 0.6778, 0.7051], ["Al", 0.8976, 0.5748, 0.7094], ["O", 0.2789, 0.6813, 0.9579], ["O", 0.6578, 0.0601, 0.7275], ["Al", 0.1821, 0.9745, 0.8771], ["Al", 0.9667, 0.8128, 0.9497], ["N", 0.4112, 0.9954, 0.7228], ["Al", 0.51, 0.7517, 0.702], ["O", 0.3158, 0.9443, 0.7864], ["O", 0.6222, 0.7443, 0.637], ["O", 0.4618, 0.4852, 0.6343], ["N", 0.5384, 0.5004, 0.9605], ["N", 0.064, 0.1848, 0.7728], ["P", 0.3442, 0.5258, 0.8218], ["Al", 0.9691, 0.817, 0.654], ["P", 0.033, 0.3411, 0.6459], ["O", 0.3332, 0.3217, 0.9121], ["Al", 0.0959, 0.3755, 0.7718], ["O", 0.0235, 0.1987, 0.9181], ["O", 0.5337, 0.9025, 0.8625], ["O", 0.5559, 0.9779, 0.782], ["O", 0.2116, 0.0148, 0.9148], ["Al", 0.2971, 0.0124, 0.6505], ["O", 0.1475, 0.6011, 0.8629], ["N", 0.0041, 0.4667, 0.6353], ["N", 0.2, 0.4662, 0.7373], ["O", 0.0587, 0.579, 0.7156], ["O", 0.7432, 0.6534, 0.8825], ["N", 0.9953, 0.7001, 0.7796], ["P", 0.733, 0.5291, 0.8671], ["Al", 0.6372, 0.0261, 0.939], ["P", 0.5569, 0.996, 0.6593], ["O", 0.8717, 0.8832, 0.6261], ["O", 0.2214, 0.1073, 0.8033], ["O", 0.2374, 0.7017, 0.7544], ["O", 0.4773, 0.0161, 0.9516], ["N", 0.598, 0.1332, 0.6793], ["O", 0.5206, 0.1817, 0.7678], ["Al", 0.3717, 0.8116, 0.8454], ["O", 0.9179, 0.8647, 0.9179], ["Al", 0.1695, 0.8084, 0.7662], ["O", 0.7731, 0.102, 0.8735], ["P", 0.2015, 0.6138, 0.7272], ["P", 0.9495, 0.0969, 0.747], ["Al", 0.1559, 0.1959, 0.8544], ["P", 0.6701, 0.9458, 0.8783], ["Al", 0.3621, 0.068, 0.9369], ["O", 0.4673, 0.494, 0.82], ["O", 0.0208, 0.5247, 0.9605], ["O", 0.7998, 0.454, 0.6823], ["Al", 0.3998, 0.328, 0.7124], ["Al", 0.3815, 0.5381, 0.7541], ["O", 0.5897, 0.396, 0.8703], ["N", 0.3714, 0.6741, 0.8265], ["O", 0.8008, 0.4876, 0.7403], ["O", 0.684, 0.9973, 0.6447], ["Al", 0.8873, 0.5117, 0.7752], ["O", 0.1604, 0.9008, 0.7355], ["O", 0.6945, 0.4325, 0.7872], ["N", 0.1285, 0.8031, 0.9596], ["O", 0.2428, 0.9994, 0.6859], ["Al", 0.6431, 0.6515, 0.7481], ["O", 0.3483, 0.1801, 0.962]]}, "definitions": "The barrier for holes is the channel's valence edge less the insulator's, and that for electrons is the insulator's conduction edge less the channel's. By our own rule, the glass's valence edge passes over one filled level for every 20 anions, which in oxides usually puts it 0.2 to 0.7 eV under the highest, and with nitrogen can put it further. Its conduction edge passes over up to as many empty levels that are spread over fewer than ten atoms.", "run_times": ["r²SCAN and HSE06 on the channel's crystal (4 atoms): 11 s on 16 vCPUs (Intel Xeon).", "melt, quench and vibrations of the glass with PET-MAD, 6 runs (124 atoms): 2,501 to 3,878 s each on 4 vCPUs (AMD EPYC).", "r²SCAN relaxation of the glass in the DFT code, with no result: 490 s on 16 vCPUs (AMD EPYC).", "r²SCAN relaxation of the glass in the DFT code, 5 runs (124 atoms): 137 to 639 s each on 16 vCPUs (AMD EPYC, Intel Xeon).", "levels of the glass in the DFT code, once with HSE06 and twice with dielectric-dependent PBE0, 5 runs (124 atoms): 275 to 409 s each on 16 vCPUs (AMD EPYC, Intel Xeon).", "melt and quench of the insulator on the channel with PET-MAD, 10 runs (308 atoms): 1,383 to 1,779 s each on 16 vCPUs (AMD EPYC, Intel Xeon).", "r²SCAN relaxation of the stack in the DFT code, 10 runs (398 atoms): 393 to 882 s each on 16 vCPUs (AMD EPYC, Intel Xeon)."]}